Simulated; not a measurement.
{"formula": "Sb4SiTe7", "space_group": "P-3m1", "property": "electric field gradients and quadrupole couplings", "method": {"name": "r²SCAN+rVV10", "program": "dft", "known_error": "These runs use's own PAW data, which differ from the ground state's."}, "notes": ["The gradients are for atoms at rest. Vzz is the tensor's principal value of largest size. A coupling is the size of eQVzz/h, for the isotope's tabulated quadrupole moment Q (Stone, IAEA, INDC(NDS)-0833, 2021). A site's number counts its element's sites in the structure's order.", "Spin–orbit coupling is left out, which can move the gradients at and beside Sb and Te. In our tests it moved some heavy elements' by next to nothing, and Bi's in Bi₂Se₃ by over half.", "The remaining notes are on the crystal's structure and ground state.", "Without spin–orbit coupling, a narrow gap in r²SCAN+rVV10 of a compound of Sb, Te, Hg or Tl can be too wide as well as too narrow.", "With spin–orbit coupling a gap in r²SCAN+rVV10 is usually too narrow, so it needn't be nearer the real one than the gap without."], "caution": "Some of these results are doubtful; see the notes after them.", "values": {"sites": {"Sb1": {"Vzz_1e21_V_per_m2": 0.63, "asymmetry": 0.0, "Vzz_axis": "along c", "isotope": "121Sb", "quadrupole_coupling_size_MHz": 8.26, "highest_NQR_line_MHz": 2.48}, "Sb2": {"Vzz_1e21_V_per_m2": 1.61, "asymmetry": 0.0, "Vzz_axis": "along c", "isotope": "121Sb", "quadrupole_coupling_size_MHz": 21.1, "highest_NQR_line_MHz": 6.34}, "Si": {"Vzz_1e21_V_per_m2": 0.196, "asymmetry": 0.0}, "Te1": {"Vzz_1e21_V_per_m2": 13.4, "asymmetry": 0.0}, "Te2": {"Vzz_1e21_V_per_m2": -2.1, "asymmetry": 0.0}, "Te3": {"Vzz_1e21_V_per_m2": -1.88, "asymmetry": 0.0}, "Te4": {"Vzz_1e21_V_per_m2": 3.56, "asymmetry": 0.0}}}, "structure": {"cell": {"a": 4.247, "c": 24.018}, "sites": [["Sb", "2d", "1/3", "2/3", 0.1505], ["Sb", "2d", "1/3", "2/3", 0.417], ["Si", "1a", 0, 0, 0], ["Te", "1b", 0, 0, 0.5], ["Te", "2c", 0, 0, 0.222], ["Te", "2d", "1/3", "2/3", 0.6544], ["Te", "2d", "1/3", "2/3", 0.9339]], "relaxed_in": "r²SCAN+rVV10", "starting_structure": "a calculated one from the Alexandria database"}, "ground_state": {"method": "r²SCAN+rVV10", "program": "dft", "energy_above_hull_meV_per_atom": 62, "magnetic_order": "none"}, "notes_on_the_results": {"notes": ["At Sb1, a coarser mesh of k-points changes the gradient by 10%.", "By Löwdin's projections in the DFT code, Sb1's p orbital along the axis of Vzz holds 0.92 electrons, and the two across it 0.93 each on average; Sb2's p orbital along the axis of Vzz holds 0.91 electrons, and the two across it 0.93 each on average. These counts move charge from anions to cations, so they compare only between sites with like neighbours, and to about 0.03 electron. In our tests an imbalance of under 0.2 electron followed the gradient poorly."]}, "run_times": {"this_property": ["r²SCAN+rVV10 single point with electric field gradients (12 atoms, 576 k-points): 98 s on 4 vCPUs (Intel Xeon).", "r²SCAN+rVV10 single point with electric field gradients on a coarser k-mesh as a check (12 atoms, 288 k-points): 30 s on 4 vCPUs (Intel Xeon).", "r²SCAN+rVV10 single point (12 atoms, 144 k-points): 42 s on 4 vCPUs (AMD EPYC).", "Together these used 11 vCPU-minutes."]}}